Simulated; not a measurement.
{"formula": "Bi2SeS2", "space_group": "R-3m", "property": "infrared spectrum", "method": {"name": "r²SCAN+rVV10, from the harmonic vibrations at Γ and the Born charges, with the response to a field in r²SCAN", "program": "dft", "known_error": "In our tests of r²SCAN on 200 measured infrared and Raman lines of 41 crystals, half of the frequencies were within 1.6% and nine in ten within 7%, soft ones worst, but no intensity was compared with a measurement."}, "notes": ["By symmetry, the optical modes are 2A1g + 2Eg, seen in Raman spectra alone; and 2A2u + 2Eu, seen in infrared spectra alone.", "Only a few kinds of bond are examined in naming a mode's motion, so it may also stretch others.", "The lines are at their harmonic, transverse frequencies. Stability away from Γ wasn't calculated. Intensities are areas, averaged over directions and for a mole of the formula as it's written. A relative one has the largest as 100, and is null where symmetry forbids the line. Brackets give the direction of the field that is absorbed. Only the main shares of the kinetic energy are given.", "The remaining notes are on the crystal's structure and ground state.", "The ground state's two gaps alone don't show whether spin–orbit coupling has inverted the bands.", "Without spin–orbit coupling, the gap in r²SCAN+rVV10 of a compound of Pb, Bi or Po can be far wider than the real one, as it is in PbTe and Bi₂Te₃.", "With spin–orbit coupling a gap in r²SCAN+rVV10 is usually too narrow, unless the bands are inverted, so it needn't be nearer the real one than the gap without."], "caution": "Some of these results are doubtful; see the notes after them.", "values": {"infrared_active_lines": 4, "strongest_line_cm-1": 81, "its_intensity_km_per_mol": 2066, "total_intensity_km_per_mol": 3674, "highest_polar_longitudinal_frequency_cm-1": 255, "lines": [{"frequency_cm-1": 42, "symmetry": "Eg", "relative_intensity": null, "raman_active": true, "kinetic_energy": "Bi 94%"}, {"frequency_cm-1": 81, "symmetry": "Eu (⊥ c)", "relative_intensity": 100, "raman_active": false, "kinetic_energy": "Se 67%, Bi 23%"}, {"frequency_cm-1": 83, "symmetry": "A1g", "relative_intensity": null, "raman_active": true, "kinetic_energy": "Bi 87%"}, {"frequency_cm-1": 159, "symmetry": "A2u (∥ c)", "relative_intensity": 6, "raman_active": false, "kinetic_energy": "Se 85%"}, {"frequency_cm-1": 186, "symmetry": "Eu (⊥ c)", "relative_intensity": 68, "raman_active": false, "kinetic_energy": "S 79%, Se 19%", "motion": "stretches Bi–S"}, {"frequency_cm-1": 208, "symmetry": "Eg", "relative_intensity": null, "raman_active": true, "kinetic_energy": "S 94%", "motion": "stretches Bi–S"}, {"frequency_cm-1": 239, "symmetry": "A2u (∥ c)", "relative_intensity": 4, "raman_active": false, "kinetic_energy": "S 88%", "motion": "stretches Bi–S"}, {"frequency_cm-1": 260, "symmetry": "A1g", "relative_intensity": null, "raman_active": true, "kinetic_energy": "S 87%", "motion": "stretches Bi–S"}]}, "structure": {"cell": {"a": 4.065, "c": 28.455}, "sites": [["Bi", "6c", 0, 0, 0.4027], ["Se", "3a", 0, 0, 0], ["S", "6c", 0, 0, 0.2147]], "relaxed_in": "r²SCAN+rVV10", "starting_structure": "a calculated one from the Alexandria database"}, "ground_state": {"method": "r²SCAN+rVV10", "program": "dft", "energy_above_hull_meV_per_atom": 42, "magnetic_order": "none"}, "notes_on_the_results": {"notes": ["The Born charges, as means over directions and each element's atoms, are 5.07 for Bi, −3.73 for Se and −3.21 for S. A line's dipole needn't follow from the mean Born charges, since their principal values run from 2.38 to 6.42 for Bi, from −4.23 to −2.72 for Se and from −4.31 to −1.02 for S.", "Spin–orbit coupling more than halves the gap in r²SCAN+rVV10, so these values, which leave it out, may be far off."]}, "run_times": {"this_property": ["r²SCAN+rVV10 finite-difference Γ-point phonons with their ground state (5 atoms, 200 k-points): 19 s on 16 vCPUs (AMD EPYC).", "r²SCAN DFPT permittivity and Born charges with their ground state (5 atoms, 200 k-points, 675-point k-mesh for the density and further k-points of its own for the field's response): 2.4 min on 4 vCPUs (Intel Xeon Platinum 8259CL).", "Together these used 15 vCPU-minutes."]}}